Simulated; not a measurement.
{"material": "amorphous Mo₆₅Ni₃₅", "nominal_atomic_percent": {"Mo": 65.0, "Ni": 35.0}, "how_its_cells_were_made": "The learned potential PET-MAD-S 1.6 cooled 6 melts of about 100 atoms (starting temperature 1800 to 2100 K) at 14 to 47 K/ps, with its pressure corrected to DFT's, to 45% of their starting temperature, and then to 300 K in a few ps. VASP, in r²SCAN at one k-point, without spin, then relaxed each glass's atoms and volume at 0 K. So fast a quench leaves more disorder than a real glass has, and the composition may really crystallise or unmix.", "cells": 6, "density": {"method": "The volume that VASP's r²SCAN gave after the learned potential's quench.", "known_error": "Against 31 measured amorphous metals it was 3% high on average, and its root-mean-square error in a change was 9%.", "g_per_cm3": 9.8}, "resistivity": {"method": "Calculated by the Kubo–Greenwood formula, in r²SCAN without spin, by our plane-wave PAW DFT code, at 500 eV on a shifted 3×3×3 mesh. The formula's delta function is broadened to a half-width of 0.1 eV at 1/e of its height. The cells' conductivities are averaged over the axes and then over the cells. The structure is VASP's relaxed one, with no thermal motion, so the temperature enters only by the Fermi function. Spin–orbit coupling, localisation beyond the cell, and a real sample's impurities, voids and surfaces are left out.", "known_error": "It narrowly missed our bar on 93 measured amorphous metals with under 40% of Mn, Fe and Co. It was about 10% low on average, and the root-mean-square error of the logarithm was 26% (32% among films), against 53% for one constant. By a split made afterwards, the 71 that are based on transition metals give 21% against 28%, with 83% of clearly different pairs in the right order, where our bar is 85%. All ten that measure over 300 µΩ cm came out at 0.4 to 0.7 of that. Only one of the 93 held nitrogen, and none was a boride or phosphide of an early transition metal.", "numerical_tests": "In tests on other cells, a 4×4×4 mesh moved seven resistivities by −2 to +7%. In PBEsol, 200 atoms moved three glasses' by about 1%, and raised a better conductor's by 19%. Our own sum on VASP's matrix elements agreed within 3% in three cells, in r²SCAN and PBEsol.", "cautions": ["Some of these results are doubtful; see the notes after them."], "at_300_k_microohm_cm": 113.0, "its_standard_error_over_the_cells": 2.0, "by_cell_microohm_cm": {"1": 106.0, "2": 114.0, "3": 110.0, "4": 119.0, "5": 120.0, "6": 109.0}, "at_other_broadenings_microohm_cm": {"0.05 eV": 114.0, "0.2 eV": 110.0, "0.4 eV": 107.0}, "notes_on_the_results": {"cautions": ["In cells 2 and 4, the program found no broadening at which the conductivity is level at 300 K.", "Among the checked alloys that were calculated at 100 to 200 µΩ cm, one constant did as well as this method (22%), so a small difference from another such alloy may not be real."]}}, "thermal_conductivity": {"method": "The electrons' part is from the same Kubo–Greenwood sums, in r²SCAN without spin, by our plane-wave PAW DFT code. The vibrations' part is by the harmonic theory of Allen and Feldman, in r²SCAN without spin, by our plane-wave PAW DFT code. That relaxed the atoms of cells 1 and 2 again, and found the force constants by perturbation theory, at 500 eV and Γ with the levels smeared by 0.2 eV. They were interpolated to 4×4×4 wavevectors, and the theory's delta function was given a standard deviation of 0.57 to 0.58 meV. The structure is frozen at every temperature. Anharmonicity and the long free paths of sound waves are left out.", "known_error": "It failed our check on 17 totals from laboratories, with a root-mean-square error of the logarithm of 44%, against 42% for a guess from one resistivity for all. Without one paper's three Fe–Sn films, whose values are indirect, those are 27 and 39%. By a split made afterwards, the seven non-magnetic ones, all bulk glasses of Zr or Pd, give 9 and 15%, but are too few to judge by. The electrons' part has the resistivity's error. In five non-magnetic glasses the vibrations' part was 0.4 to 0.8 of what the measured total leaves after the Wiedemann–Franz law. Only room temperature was compared.", "total_at_300_k_w_per_m_k": 7.32, "electrons_part_at_300_k_w_per_m_k": 6.51, "their_lorenz_number_v2_per_k2": 2.45e-08, "vibrations_part_at_300_k_w_per_m_k": 0.81, "total_by_temperature_w_per_m_k": {"100 K": 2.77, "150 K": 3.97, "200 K": 5.11, "250 K": 6.22, "300 K": 7.32, "400 K": 9.52, "500 K": 11.7, "600 K": 14.0}}, "thermopower": {"method": "The same Kubo–Greenwood sums, in r²SCAN without spin, by our plane-wave PAW DFT code.", "known_error": "It isn't converged in the mesh or the broadening, and halving or doubling that flipped its sign in about a third of 270 alloys. In three papers' nine glasses, eight of them based on Ca or Ga, its sign was right, and its root-mean-square error was 4 µV/K, against 6 for guessing zero. It didn't follow their changes with composition.", "at_300_k_microvolt_per_k": 1.1, "its_standard_error_over_the_cells": 0.8, "at_other_broadenings_microvolt_per_k": {"0.05 eV": 1.4, "0.2 eV": 1.2}}, "density_of_states": {"method": "Our sums over the same levels, in r²SCAN without spin, by our plane-wave PAW DFT code, each broadened by exp(−x²/s²) with s = 0.15 eV, and counting both spins.", "known_error": "It wasn't checked against measurements. A measured Sommerfeld coefficient is larger than the bare one, by the electrons' coupling to vibrations and spins.", "at_the_fermi_level_per_ev_and_atom": 0.88, "bare_sommerfeld_coefficient_mj_per_k2_and_mole_of_atoms": 2.1, "by_depth_below_the_fermi_level_per_ev_and_atom": {"0.5 eV": 1.13, "1 eV": 1.36, "1.5 eV": 1.55, "2 eV": 1.57, "2.5 eV": 1.66, "3 eV": 1.76, "3.5 eV": 1.5, "4 eV": 1.08, "4.5 eV": 1.15, "5 eV": 0.76, "5.5 eV": 0.36, "6 eV": 0.19, "6.5 eV": 0.11, "7 eV": 0.09, "7.5 eV": 0.05, "8 eV": 0.03}}, "thermodynamics": {"method": "Our harmonic sums over the modes of cells 1 and 2, in r²SCAN without spin, by our plane-wave PAW DFT code, at constant volume and with no part for electrons or spins.", "known_error": "They weren't checked against measurements. They leave out anharmonicity, expansion, the glass transition and the configurational entropy.", "heat_capacity_j_per_g_k": {"100 K": 0.182, "150 K": 0.235, "200 K": 0.26, "250 K": 0.274, "300 K": 0.282, "400 K": 0.29, "500 K": 0.294, "600 K": 0.296}, "vibrational_entropy_at_300_k_j_per_k_and_mole_of_atoms": 32.3, "zero_point_energy_mev_per_atom": 32.7}, "notes_on_the_results": {"remarks": ["1 of the 6 melts showed Bragg peaks at first, and ended amorphous only when cooled again, faster."]}, "run_times": ["r²SCAN ground state and Kubo–Greenwood sums in our DFT code, 6 runs (100 atoms): 310 to 417 s each on 16 vCPUs (AMD EPYC).", "r²SCAN relaxation, perturbation theory and Allen–Feldman sums in our DFT code, 2 runs (100 atoms): 839 to 949 s each on 16 vCPUs (AMD EPYC)."]}